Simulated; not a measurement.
{"formula": "ZrWO4", "space_group": "I4_1/amd", "property": "lattice thermal conductivity", "of": {"temperature_K": 300}, "method": {"name": "the phonons' Boltzmann equation with three-phonon, four-phonon and isotope scattering but none by spins, and wave-like tunnelling between branches, on forces from r²SCAN+U", "program": "The DFT code, phono3py 4.13 and FourPhonon 1.3, with our own scripts for the force constants", "known_error": "In our test of r²SCAN near 300 K on 44 crystals that are bonded in three dimensions, it lay typically 13% above single crystals' measured values and 50% above polycrystals', and one in ten was off by a factor of 2. None of those was a metal or a magnet, or held hydrogen."}, "notes": ["The crystal is taken as perfectly ordered, and any mixing of its elements on one kind of site, as in a solid solution, would usually lower the conductivity, and greatly if their masses differ widely.", "The conductivity is a mean over directions, for the perfect lattice as it is at 0 K, whether or not that survives to this temperature.", "The force constants were fitted to the forces in 76 randomly displaced supercells, with Born charges found by perturbation theory with PBEsol+U, on the crystal as relaxed in that, with a U of 6.2 eV on W.", "The forces are those of the ferromagnetic state that was calculated, at 0 K. Heat that the spins carry is left out, and so is their scattering of phonons. That scattering would lower the lattice's part, above all where the spins are disordered. In our test at 300 K, MnF₂, MnO and MnTe, and NiO and Fe₂O₃ with a U, came out at 0.7 to 1.4 times their measured conductivities, but Cr₂O₃ at 3.4 times.", "The strongest bonds set the cubic forces' share, which says little of a loosely held atom.", "The carriers' medians are weighted by the heat that each mode carries, and that of the free path needn't be the product of the other two. These medians follow whichever modes still carry the heat, so more scattering can raise them.", "Branches are counted from the lowest at each wavevector.", "The phonons' mesh has 810 wavevectors, and a listed mode's share of the heat is that of all its equivalent wavevectors together. The modes nearest Γ also stand for the longer waves that the mesh misses, so their shares, and those of the lowest frequencies, depend on the mesh.", "Tunnelling between branches is in the conductivity, and is left out of the shares of the heat and of the medians.", "The grains' walls are taken to scatter every phonon. The values by axis within one grain have the bulk crystal's tunnelling.", "The heat capacity and the diffusivity too are the vibrations' alone.", "Wavevectors q are in the reciprocal axes of the conventional cell.", "The values leave out spin–orbit coupling.", "The remaining notes are on the crystal's structure and ground state.", "The gap in r²SCAN+U may be too narrow, but a U on Mo or W can also open a gap in a crystal that is really a metal.", "The magnetic orders were compared without spin–orbit coupling, which is strong on W, and can change which is lowest.", "r²SCAN+U can choose the wrong magnetic order, or give one to a crystal that really has none."], "structure": {"origin_choice": 2, "cell": {"a": 5.026, "c": 10.055}, "sites": [["Zr", "4a", 0, 0.75, 0.125], ["W", "4b", 0, 0.25, 0.375], ["O", "16f", 0.2561, 0, 0]], "relaxed_in": "r²SCAN+U (U = 3 eV on W)", "starting_structure": "a calculated one from the Alexandria database"}, "values": {"conductivity_W_per_m_K": 14, "conductivity_by_axis_W_per_m_K": {"a": 14, "b": 14, "c": 15}, "isotopically_pure_conductivity_W_per_m_K": 15, "conductivity_in_100_nm_grains_W_per_m_K": 10, "conductivity_by_axis_within_one_100_nm_grain_W_per_m_K": {"a": 10, "b": 10, "c": 10}, "frequency_below_which_heat_is_carried_in_100_nm_grains_cm-1": {"50%": 145, "90%": 420}, "percent_of_heat_by_the_lowest_three_branches_in_100_nm_grains": 48, "lattice_thermal_diffusivity_mm2_per_s": 5.0, "isochoric_heat_capacity_MJ_per_m3_K": 2.92, "heat_carriers": {"median_free_path_nm": 30, "median_speed_km_per_s": 4.2, "median_lifetime_ps": 8.1, "percent_of_heat_capacity_that_carries_half_the_heat": 1.6}, "frequency_below_which_heat_is_carried_cm-1": {"50%": 100, "90%": 389}, "percent_of_heat_by_frequency_cm-1": {"0 to 50": 11, "50 to 100": 40, "100 to 150": 15, "150 to 200": 8, "200 to 250": 4, "250 to 300": 4, "300 to 350": 4, "350 to 400": 6, "400 to 450": 5, "over 450": 4}, "percent_of_heat_by_branch": {"1": 19, "2": 25, "3": 19, "4": 1, "5": 1, "6": 2, "7 to 36": 34}, "modes_that_carry_the_most_heat": [{"branch": 2, "at": "q = (1/9, 0, 1/5)", "equivalent_wavevectors": 8, "frequency_cm-1": 47, "speed_km_per_s": 4.5, "lifetime_ps": 60, "percent_of_heat": 4.7}, {"branch": 3, "at": "q = (1/9, 0, 0)", "equivalent_wavevectors": 4, "frequency_cm-1": 59, "speed_km_per_s": 7.7, "lifetime_ps": 31, "percent_of_heat": 4.4}, {"branch": 3, "at": "q = (1/9, 0, 1/5)", "equivalent_wavevectors": 8, "frequency_cm-1": 70, "speed_km_per_s": 6.8, "lifetime_ps": 17, "percent_of_heat": 3.0}, {"branch": 3, "at": "q = (0, 0, 1/5)", "equivalent_wavevectors": 2, "frequency_cm-1": 52, "speed_km_per_s": 7.7, "lifetime_ps": 41, "percent_of_heat": 2.4}, {"branch": 2, "at": "q = (1/9, 1/9, 1/5)", "equivalent_wavevectors": 8, "frequency_cm-1": 55, "speed_km_per_s": 4.2, "lifetime_ps": 37, "percent_of_heat": 2.2}, {"branch": 1, "at": "q = (1/9, 1/9, 1/5)", "equivalent_wavevectors": 8, "frequency_cm-1": 52, "speed_km_per_s": 4.2, "lifetime_ps": 38, "percent_of_heat": 2.2}, {"branch": 2, "at": "q = (1/9, 1/9, 0)", "equivalent_wavevectors": 4, "frequency_cm-1": 51, "speed_km_per_s": 4.5, "lifetime_ps": 54, "percent_of_heat": 2.1}, {"branch": 3, "at": "q = (1/9, 1/9, 0)", "equivalent_wavevectors": 4, "frequency_cm-1": 73, "speed_km_per_s": 6.7, "lifetime_ps": 17, "percent_of_heat": 1.5}], "heat_capacity_weighted_anharmonic_linewidth_percent_of_frequency": 2.4, "cubic_forces_at_classical_thermal_displacements_percent_of_harmonic": 13, "four_phonon_percent_of_heat_carrying_phonons_scattering": 4, "tunnelling_percent_of_conductivity": 8}, "ground_state": {"method": "r²SCAN+U", "program": "dft", "energy_above_hull_meV_per_atom": 42, "magnetic_order": "ferromagnetic"}, "notes_on_the_results": {"notes": ["The conductivity would be 4% higher without four-phonon scattering, and unchanged in the relaxation-time approximation.", "Our own correction for the longest sound waves, which phono3py's mesh samples poorly, gives 10% of the conductivity.", "Tunnelling isn't calculated again for the mean values without four-phonon scattering, with one isotope of each element and in grains, but is held at 1.1 W/(m K).", "By the fitted force constants, the lowest optical mode at Γ is 83 cm⁻¹, moving the atoms mostly along c, with 100% of its kinetic energy on O; and the lowest mode of the waves that double the cell, at the zone-boundary point q = (0, 0, 1), is 104 cm⁻¹, moving the atoms mostly perpendicular to c, with 52% of its kinetic energy on W, 38% on Zr and 10% on O.", "A separate calculation of its harmonic spectrum, by frozen waves, found no imaginary mode at its own wavevectors."]}, "run_times": {"this_property": ["Drawing of randomly displaced supercells: 1 s on 4 vCPUs (AMD EPYC).", "r²SCAN+U single point, 49 runs (spin-polarised): from 17 s (36 atoms, 2×2×2 k-mesh) to 2.1 min (60 atoms, 6 k-points) on 4 vCPUs, summing to 45 min.", "r²SCAN+U single point, 31 runs (spin-polarised): from 11 s (48 atoms, 6 k-points) to 56 s (48 atoms, 2×2×2 k-mesh) on 16 vCPUs, summing to 11 min.", "PBEsol+U single point, 5 runs (12 atoms, spin-polarised): from 5 s (36 k-points, light settings) to 8 s (288 k-points) on 4 vCPUs, summing to 35 s.", "PBEsol+U search for the lowest filling of the orbitals, 2 runs (12 atoms, 16 k-points, spin-polarised, light settings): 3 to 10 s each on 4 vCPUs (Intel Xeon).", "PBEsol+U relaxation (12 atoms, 75 k-points, spin-polarised, 5 steps): 6 s on 4 vCPUs (Intel Xeon 6975P-C).", "PBEsol+U single point with band energies, 3 runs (12 atoms, 288 k-points, spin-polarised): from 12 s (bands at 53 k-points) to 14 s (bands at 54 k-points) on 4 vCPUs (Intel Xeon), summing to 40 s.", "PBEsol+U DFPT permittivity and Born charges with their ground state (12 atoms, 75 k-points, 144-point k-mesh for the field's response in a reduced basis, 768-point k-mesh for the sum of the electric susceptibility, spin-polarised): 9.1 min on 4 vCPUs (Intel Xeon Platinum 8488C).", "phono3py and FourPhonon, phonon Boltzmann transport with three-phonon scattering and randomly sampled four-phonon processes, after a fit of force constants to given forces (12 atoms, 810 three-phonon q-points): 3.5 min on 16 vCPUs (Intel Xeon).", "Together these used 7.4 vCPU-hours."]}}